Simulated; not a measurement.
{"formula": "Ag2AuAsSe4", "space_group": "I-4", "property": "optical response and colour of a metal", "method": {"name": "r²SCAN+rVV10", "program": "dft", "known_error": "In our tests on 21 metals, its reflectance near 633 nm missed the measured one by 4 percentage points in the median, but by 19 to 28 in copper, TiN and AuAl₂, and in an earlier test by 38 in VN."}, "notes": ["The spectrum is that of independent particles, without local fields or spin–orbit coupling. The free electrons' damping isn't calculated, but taken as 0.1 eV. The transitions between bands are smeared by 0.1 eV, and their lifetimes, which would smooth peaks and dips, are left out.", "A reflectance is a flat surface's at normal incidence, and the colour is that of its mirror reflection in daylight. They and ε are means over polarisations. The film is free-standing and has that mean ε, and the sunlight is AM1.5G. The sphere is far smaller than the wavelength, and a value for a range is a mean over photon energy. The dip is the lowest clear local minimum from 390 to 750 nm, and its place is only rough.", "r²SCAN+rVV10 puts the filled d bands of Ag too high, so any transitions from them begin too low, in a true metal by some tenths of an eV.", "The remaining notes are on the crystal's structure and ground state.", "r²SCAN+rVV10 puts Cu's and Ag's filled d levels too high, so such a compound's gap is typically 0.6 to 1.1 eV too narrow, and can close."], "caution": "Some of these results are doubtful; see the notes after them.", "structure": {"cell": {"a": 5.964, "c": 11.465}, "sites": [["Ag", "2a", 0, 0, 0], ["Ag", "2c", 0, 0.5, 0.25], ["Au", "2b", 0, 0, 0.5], ["As", "2d", 0, 0.5, 0.75], ["Se", "8g", 0.2276, 0.2656, 0.6298]], "relaxed_in": "r²SCAN+rVV10", "starting_structure": "a calculated one from the Alexandria database"}, "values": {"unscreened_plasma_energy_of_free_electrons_eV": null, "polarisation_of_plasmon_and_onset": "none, as they are those of the mean ε", "lowest_plasmon_eV": null, "interband_onset_eV": null, "reflectance_percent": {"450 nm": 38, "550 nm": 33, "633 nm": 27, "650 nm": 27}, "permittivity_at_633_nm": {"ε1": 8.9, "ε2": 3.8}, "dip_in_reflectance": {"wavelength_nm": 740, "reflectance_percent": 24}, "interband_ε2": {"0.5 eV": 9.3, "0.75 eV": 17, "1 eV": 17, "1.25 eV": 8.5, "1.5 eV": 5.0, "2 eV": 3.9, "3 eV": 11, "5 eV": 5.1}, "colour_CIELAB": {"L*": 64, "a*": -3, "b*": -7, "C*": 7}, "sunlight_absorbed_by_an_opaque_piece_percent": 66, "daylight_through_a_10_nm_film_percent": 49, "width_of_hyperbolic_range_eV": 0.0, "absorption_of_a_small_sphere_in_water_um2_per_um3": {"400 to 700 nm": 10, "700 to 1350 nm": 7.4}, "mean_interband_ε2_from_800_to_2500_nm": 12}, "ground_state": {"method": "r²SCAN+rVV10", "program": "dft", "energy_above_hull_meV_per_atom": 124, "magnetic_order": "none"}, "notes_on_the_results": {"notes": ["In this method it is a semimetal, whose few free carriers depend on how the Fermi level is smeared. Their plasma energy comes out about 0.2 eV, which is too rough to count as a value, and the plasmon gets none either.", "Up to 8 eV, the mean ε₂ of the transitions between bands has local peaks of 19 at 0.9 eV, 11 at 2.8 eV and 7.1 at 6.8 eV. It is already over 1 at 0.3 eV, the lowest energy that is looked at, so no onset is given.", "At 633 nm, depending on the polarisation, it reflects 26% across c and 30% along c, a contrast of 4 points.", "Between 0.5 and 5 eV, a small sphere of it in water absorbs with its most prominent peak at 4.48 eV, where its cross-section for each volume is 46 μm² per μm³ and ε is 0.46 + 6.1i for the polarisation that absorbs most. The sphere's plasmon needs ε₁ near −3.5 and a small ε₂.", "From 7.38 eV to 7.68 eV, ε₁ is negative for one polarisation and positive for another, and that is the widest of several such stretches. But to count as hyperbolic it has to be larger in size than ε₂ in both, and no such range is 0.05 eV wide. Within that stretch it comes nearest at 7.44 eV, where ε is 0.27 + 5.1i across c and −0.27 + 5.6i along c."]}, "run_times": {"this_property": ["r²SCAN+rVV10 single point with independent-particle optics (8 atoms, 300 k-points, 150-point k-mesh for the optics, 126 bands, k·p interpolation between the k-points): 71 s on 4 vCPUs (AMD EPYC)."]}}